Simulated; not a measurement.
{"property": "segregation of a dopant, solute or vacancy to a planar fault", "host": "Cu", "host_structure": "fcc", "fault": "intrinsic stacking fault on (1 1 1)", "guest": "Ca on a site of Cu", "series": ["Guests on sites of Cu at the intrinsic stacking fault on (1 1 1) in fcc Cu"], "definition": "A segregation energy is that of the cell with the guest at a site, less that with it at the reference, 11.4 Å from the fault's middle. A negative one means that the fault binds the guest.", "method": "r²SCAN, with plane waves and PAW, in a fixed periodic cell of 132 sites, in which the faults lie 23 Å apart and the guest 8.8 Å from its images. The learned potential PET-MAD, which knows no charge, relaxed 15 starts, with the guest or its neighbours pushed off each site. r²SCAN relaxed every atom, from each ideal site, keeping each start's symmetry. The plane waves faded out smoothly about a cutoff of 450 eV, with Gaussian smearing of 0.2 eV, and energies are taken to zero width. It was relaxed on 4×4×1 k-points, and its energy is on 7×7×2. The DFT code's search for lower electronic states ran on each final structure, on the coarser mesh, and included magnetic ones. PBEsol and RPBE repeated the main sites as single points on r²SCAN's structures, at 360 and 360 eV. The structures were scaled by 0.997 for PBEsol and 1.027 for RPBE, which brings the pure host to that functional's own volume. There is no spin–orbit coupling, and no vibration or temperature. Neighbours are listed out to 3.08 Å, or to 1.22 times the nearest one's distance if that is more.", "known_errors": "No segregation energy has been checked directly. The changes that they imply in an intrinsic fault's energy missed their check against four measured alloys of Cu and Ag, with 5 to 10% of solute: all fell, as measured, but the median error was 75% (8 mJ/m²), and the three of Cu fell too far. Wider or longer cells, or denser k-meshes, moved the energies of ten substitutional solutes in nonmagnetic elemental metals by 0.005 eV (5%) on average, and at most by 0.02. Larger cells weren't tried in compounds. A search with three times the starts and no symmetry changed one of 13 cases drawn at random, none of them an interstitial, by over 0.01 eV. That was Ni in TiN, by 0.06, which can leave its site in several directions. A metal's expansion is an estimate, corrected by the finer mesh's stress and a guessed stiffness, and can differ by 0.05 Å from its relaxed structure's.", "segregation_energy_on_the_site_nearest_the_fault's_middle_eV": {"r2SCAN": -0.081, "PBEsol": -0.077, "RPBE": -0.068}, "agreement": "The methods agree on the sign. They span 0.013, or 17% of their mean size.", "sites": [{"height_ang": -1.04, "segregation_energy_eV": {"r2SCAN": -0.081, "PBEsol": -0.077, "RPBE": -0.068}, "r2SCAN": {"without_the_guest": {"stacking": "hexagonal", "neighbours_ang": "9 Cu at 2.529, 3 Cu at 2.535", "bader_charge_e": 0.0}, "neighbours_ang": "6 Cu at 2.647, 3 Cu at 2.679, 3 Cu at 2.691", "move_off_the_site_ang": 0.01, "bader_charge_e": 1.2, "segregation_on_the_coarser_mesh_eV": -0.059}}, {"height_ang": -3.1, "segregation_energy_eV": {"r2SCAN": -0.03, "PBEsol": -0.029, "RPBE": -0.021}, "r2SCAN": {"without_the_guest": {"stacking": "cubic", "neighbours_ang": "12 Cu at 2.528", "bader_charge_e": 0.0}, "neighbours_ang": "6 Cu at 2.645, 3 Cu at 2.675, 3 Cu at 2.687", "move_off_the_site_ang": 0.01, "bader_charge_e": 1.2, "segregation_on_the_coarser_mesh_eV": -0.032}}, {"height_ang": -5.17, "segregation_energy_eV": {"r2SCAN": 0.0}, "r2SCAN": {"without_the_guest": {"stacking": "cubic", "neighbours_ang": "12 Cu at 2.528", "bader_charge_e": 0.0}, "neighbours_ang": "6 Cu at 2.645, 6 Cu at 2.681", "move_off_the_site_ang": 0.0, "bader_charge_e": 1.2, "segregation_on_the_coarser_mesh_eV": 0.004}}, {"height_ang": -9.3, "segregation_energy_eV": {"r2SCAN": -0.003}, "r2SCAN": {"without_the_guest": {"stacking": "cubic", "neighbours_ang": "12 Cu at 2.528", "bader_charge_e": 0.0}, "neighbours_ang": "6 Cu at 2.645, 6 Cu at 2.682", "move_off_the_site_ang": 0.0, "bader_charge_e": 1.2, "segregation_on_the_coarser_mesh_eV": 0.0}}, {"height_ang": 11.36, "role": "the reference", "stands_at_eV": 0.0, "r2SCAN": {"without_the_guest": {"stacking": "cubic", "neighbours_ang": "12 Cu at 2.528", "bader_charge_e": 0.0}, "neighbours_ang": "6 Cu at 2.645, 6 Cu at 2.682", "move_off_the_site_ang": 0.0, "bader_charge_e": 1.2}}], "change_in_the_fault's_energy_for_each_percent_of_those_sites_mJ_per_m2": {"about": "It's an estimate for dilute guests spread at random, with no segregation. One part sums the energies on the 6 atomic planes of Cu nearest the fault, and is uncertain by about 0.9, from the reference alone. The other is from the fault's own stress, as each per cent changes the lattice by +0.421%, taken as alike along all axes.", "r2SCAN": -5.0, "its_parts": {"from_the_sites": -6.4, "from_the_lattice": 1.4}}, "relaxation_volume_at_the_reference_from_the_cell's_pressure_r2SCAN_ang3": 14.4, "clean_fault_r2SCAN": {"energy_mJ_per_m2": 50.4, "expansion_along_the_normal_ang": 0.01, "volume_for_each_site_ang3": 11.43}, "perfect_crystal_r2SCAN": {"space_group": "Fm-3m (225)", "unstrained_cell_to_which_the_indices_refer": {"a_ang": 3.576, "b_ang": 3.576, "c_ang": 3.576, "alpha": 90.0, "beta": 90.0, "gamma": 90.0}, "bulk_modulus_at_fixed_shape_and_sites_GPa": 162}, "structures_r2SCAN": {"about": "The atoms are those nearest the guest, in Å from it, with z along the fault's normal.", "cell_ang": [[7.585, -4.379, 0.0], [0.0, 8.759, 0.0], [0.0, 0.0, 22.719]], "at_a_height_of_-1.04_ang": ["Ca 0.000 0.000 0.000", "Cu 1.352 2.276 -0.013", "Cu 2.647 0.032 -0.013", "Cu -1.296 -2.309 -0.013", "Cu 1.296 -2.309 -0.013", "Cu -2.647 0.032 -0.013", "Cu -1.352 2.276 -0.013", "Cu 1.337 0.772 2.189", "Cu 0.000 -1.544 2.189", "Cu -1.337 0.772 2.189", "Cu 1.329 0.767 -2.211", "Cu 0.000 -1.534 -2.211", "Cu -1.329 0.767 -2.211", "Cu -2.492 -1.439 2.063", "Cu 2.492 -1.439 2.063", "Cu 0.000 2.878 2.063", "Cu -2.490 -1.438 -2.073", "Cu 2.490 -1.438 -2.073", "Cu 0.000 2.876 -2.073", "Cu 0.000 0.000 4.166", "Cu -3.767 -2.175 -0.009", "Cu 0.000 4.349 -0.009", "Cu 3.767 -2.175 -0.009", "Cu 1.263 -3.679 2.087", "Cu -2.555 2.933 2.087", "Cu 1.257 -3.682 -2.104", "Cu -2.560 2.929 -2.104", "Cu -1.266 -0.731 -4.197", "Cu 0.000 1.462 -4.197", "Cu 1.266 -0.731 -4.197"], "at_the_reference": ["Ca 0.000 0.000 0.000", "Cu 1.323 2.291 0.000", "Cu 2.645 0.000 0.000", "Cu -1.323 -2.291 0.000", "Cu 1.323 -2.291 0.000", "Cu -2.645 0.000 0.000", "Cu -1.323 2.291 0.000", "Cu 1.330 0.768 -2.199", "Cu -1.330 -0.768 2.199", "Cu 1.330 -0.768 2.199", "Cu 0.000 -1.536 -2.199", "Cu 0.000 1.536 2.199", "Cu -1.330 0.768 -2.199", "Cu 2.498 1.442 2.066", "Cu -2.498 -1.442 -2.066", "Cu 0.000 -2.885 2.066", "Cu 2.498 -1.442 -2.066", "Cu -2.498 1.442 2.066", "Cu 0.000 2.885 -2.066", "Cu 3.793 2.190 0.000", "Cu 0.000 4.379 0.000", "Cu 3.793 -2.190 0.000", "Cu 2.555 -2.930 2.089", "Cu 1.260 -3.677 -2.089", "Cu -1.260 3.677 2.089", "Cu -2.555 2.930 -2.089", "Cu 1.266 0.731 4.183", "Cu -1.266 -0.731 -4.183", "Cu 0.000 -1.462 4.183", "Cu 1.266 -0.731 -4.183"]}, "run_times": ["r²SCAN relaxation of the perfect crystal, in the DFT code (1 atoms): 12 s on 8 vCPUs (AMD EPYC).", "r²SCAN relaxation of a fault, with single points of it and of the perfect crystal, in the DFT code (11 atoms): 221 s on 16 vCPUs (AMD EPYC).", "a search of a guest's sites and forms on the learned potential PET-MAD (132 atoms): 77 s on 16 vCPUs (AMD EPYC).", "r²SCAN runs of the wide cell without a guest, in the DFT code, 2 runs (132 atoms): 44 to 160 s each on 16 vCPUs (AMD EPYC).", "r²SCAN relaxation and single point of a guest at one site, in the DFT code, 5 runs (132 atoms): 650 to 1,156 s each on 16 vCPUs (AMD EPYC).", "PBEsol search for the perfect crystal's volume, in the DFT code (1 atoms): 4 s on 8 vCPUs (AMD EPYC).", "PBEsol single points on r²SCAN's structures, in the DFT code, 3 runs (132 atoms): 229 to 672 s each on 16 vCPUs (AMD EPYC).", "RPBE search for the perfect crystal's volume, in the DFT code (1 atoms): 6 s on 8 vCPUs (AMD EPYC).", "RPBE single points on r²SCAN's structures, in the DFT code, 3 runs (132 atoms): 265 to 279 s each on 16 vCPUs (AMD EPYC)."]}